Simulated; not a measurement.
{"material": "Hf0.5Zr0.5O2 with Al on 6.25% of the cation sites, Sc on 6.25% of the cation sites and compensating vacancies on 3.12% of the O sites, stress-free", "series": ["Hf0.5Zr0.5O2 with 2 X on cation sites, 2 Sc on cation sites and 2 anion vacancies, in a cell of 32 formula units, stress-free: the element X changes", "Hf0.5Zr0.5O2 with 2 Al on cation sites, 2 X on cation sites and 2 anion vacancies, in a cell of 32 formula units, stress-free: the element X changes", "Hf0.5Zr0.5O2 with n Al on cation sites, n Sc on cation sites and n anion vacancies, in a cell of 32 formula units, stress-free: the number n changes", "Fluorite oxides with 2 Al on cation sites, 2 Sc on cation sites and 2 anion vacancies, in a cell of 32 formula units, stress-free: the host changes"], "method": "Plane-wave PAW DFT in our DFT code, with static nuclei, in a neutral periodic cell of 32 formula units, Hf14Zr14Al2Sc2O62. Structures were searched with the learned potential PET-MAD, which also proposed the steps, and relaxed on r²SCAN+rVV10's forces at the k-point (¼, ¼, ¼). Values in r²SCAN, PBEsol and LDA are each relaxed again in that functional, on its own lattice, and HSE06's are single points on the r²SCAN+rVV10 structures. Energies, gaps and charges are taken on four k-points that include Γ, after a search for lower electronic states, which also tries spin in the main method, and in the others if the gap is narrow. A gap is between the last filled and the first empty level there, a defect's included. The smooth cutoff is centred at 570 eV, or 510 eV in HSE06. The cell's edges are free and its angles held. The polar phase's long axis is a, its polar and spacer layers alternate along b, and its polar axis is c. Space groups are those of the pure oxides. The starting state was tested for a plateau by relaxing its atoms further, towards 0.001 eV/Å, and then its cell if they moved, and any fall of over 0.5 meV per formula unit was kept. The reversed states and any minimum on a route weren't tested so. The cations are in one fixed quasi-random arrangement. Coordinations are Hoppe's effective ones, with their weighted bond lengths. The dopants' and vacancies' sites aren't searched again in the reversed state, so it can differ in energy. Uniform reversal is a climbing elastic band on which the rows of anions along c are held in step, as is the ions' net shift along a and b. The atoms are otherwise free. A barrier is its top over the starting state. That top wasn't tested for a second unstable direction, so a lower way may lie beside it. The polarisation is half the charge that a reversal moves along c, by Berry phases. Those phases, and the images' and the reversed state's energies, are at (¼, ¼, ¼). The steepest slope is the field along c at which the band's own path would run downhill throughout. Nothing is relaxed in a field, so it only estimates the intrinsic coercive field. Real films switch by nuclei and moving walls, at lower fields. The free path holds no atoms, and its barrier depends on the cell's size. It was searched with PET-MAD, on which its way between the saddles rests. The other methods have only the saddle that is highest in the main one.", "known_errors": ["The checks against measurements give mean differences, for r²SCAN+rVV10 unless another method is named. Our marks were set beforehand. A value's is in brackets, and changes between compositions or stresses have to be within 50% of their size, with 80% going the right way.", "The polarisation by the tetragonal route, against spontaneous ones inferred from Y-doped HfO2 films: 12% off on 3 values (mark 20%). This met our marks.", "That polarisation, against √3 times the remanent one of (111) HfO2 films with Ce, Y or Zr: 2.1 times as large on 5 values (mark 20%); the changes are 46% off; 2 of 2 go the right way. This missed our marks. A remanent value counts only the part of a film that is polar and switches.", "The steepest slope of a uniform reversal's energy against its polarisation, on the route where it's least, against the coercive fields along c of (111) HfO2 films with Ce, Y or Zr: 7.7 times as large on 5 values (mark 50%). This missed our marks. Films switch by nuclei and moving walls.", "Barriers have no measured values. Other dopants weren't checked, nor the effects of vacancies or strain.", "VASP's r²SCAN+rVV10 differs by 4% on 22 barriers (of 74 meV per formula unit on average).", "In undoped crystals, on 24 barriers (of 106 meV per formula unit on average), the differences from the RPA are 5% for r²SCAN+rVV10, 7% for r²SCAN, 5% for PBEsol, 9% for LDA and 12% for HSE06.", "The free path is searched twice, the second time harder, and the lower sound one is kept. ", "Our DFT code warns that the Berry phases' mesh is coarse, but 2×2×4 k-points changed 15 polarisations by 0.3% at most.", "Another quasi-random arrangement of the dopants changed 48 uniform barriers by 11% on average, and 37 meV per formula unit at most."], "doubts": ["Some of these results are doubtful; see the notes after them."], "starting_state": {"r²SCAN+rVV10": {"a_b_c_A": [5.212, 5.032, 5.041], "volume_per_cation_site_A3": 33.06, "by_element": {"Al": {"coordination": 5.0, "bond_A": 1.904, "bader_charge_e": 2.59}, "Hf": {"coordination": 6.6, "bond_A": 2.123, "bader_charge_e": 2.72}, "Zr": {"coordination": 6.5, "bond_A": 2.134, "bader_charge_e": 2.68}, "Sc": {"coordination": 5.6, "bond_A": 2.11, "bader_charge_e": 2.11}, "O": {"coordination": 3.3, "bond_A": 2.111, "bader_charge_e": -1.37}}, "mean_anion_shifts_from_fluorite_A": {"tetragonal_along_a": 0.336, "polar_along_c": 0.246, "antipolar_along_c": 0.254}}, "gap_eV": {"r²SCAN+rVV10": 3.95, "HSE06": 5.09}}, "uniform_reversal": {"by the tetragonal structure": {"motion": "The threefold oxygens go back through their fluorite sites, and the same layers end polar.", "barrier_meV_per_formula_unit": {"r²SCAN+rVV10": 51.2, "r²SCAN": 49.0, "PBEsol": 48.8, "LDA": 50.7, "HSE06": 46.1}, "polarisation_uC_per_cm2": {"r²SCAN+rVV10": 43.4, "r²SCAN": 41.2, "PBEsol": 44.5, "LDA": 46.5}, "steepest_slope_as_a_field_there_and_back_MV_per_cm": {"r²SCAN+rVV10": [14.7, 10.3], "r²SCAN": [14.2, 9.2], "PBEsol": [14.0, 9.7], "LDA": [15.9, 11.8]}, "reversed_state's_energy_meV_per_formula_unit": {"r²SCAN+rVV10": 44.7, "r²SCAN": 42.7, "PBEsol": 41.4, "LDA": 45.7}, "r²SCAN+rVV10": {"tetragonal_minimum": "yes", "note": "A structure on the way lies below both polar states, so they're only metastable against it.", "anions'_mean_travel_against_the_cations_A": 0.473, "effective_charge_of_an_anion_over_that_travel_e": -1.96, "images": {"charge_switched_uC_per_cm2": [0.0, 6.3, 13.2, 19.7, 28.0, 35.9, 42.2, 48.5, 56.9, 66.0, 75.0, 80.9, 86.8], "energy_meV_per_formula_unit": [0.0, 5.8, 14.4, 16.9, 9.2, -6.6, -15.4, -5.1, 19.3, 43.2, 51.4, 48.4, 44.7], "largest_force_left_eV_per_A": 0.05}}, "top": {"r²SCAN+rVV10": {"a_b_c_A": [5.209, 5.045, 5.055], "volume_per_cation_site_A3": 33.21, "by_element": {"Al": {"coordination": 4.5, "bond_A": 1.889, "bader_charge_e": 2.59}, "Hf": {"coordination": 6.4, "bond_A": 2.123, "bader_charge_e": 2.73}, "Zr": {"coordination": 6.1, "bond_A": 2.119, "bader_charge_e": 2.68}, "Sc": {"coordination": 5.8, "bond_A": 2.144, "bader_charge_e": 2.13}, "O": {"coordination": 3.2, "bond_A": 2.105, "bader_charge_e": -1.37}}, "mean_anion_shifts_from_fluorite_A": {"tetragonal_along_a": 0.31, "polar_along_c": -0.158, "antipolar_along_c": -0.153}}, "gap_eV": {"r²SCAN+rVV10": 4.04, "HSE06": 5.14}}}, "with the layers changing roles": {"motion": "The spacer layers turn polar as the polar ones turn into spacers. Halfway is the Pbcn structure, or the tetragonal one where the antipolar shift vanishes.", "no_band_to_a_reversed_state": "In r²SCAN+rVV10 the reversed state relaxed to a structure nearer to the tetragonal phase. It ended 0.26 Å rms from the pure tetragonal phase, with 2 atoms over 0.7 Å from its sites, and 18% of the way to the polar phase."}, "across the cation planes": {"motion": "The threefold oxygens go on through a plane of cations, by the Pbcm structure. That moves charge the opposite way to the other two routes.", "barrier_meV_per_formula_unit": {"r²SCAN+rVV10": 133.7, "r²SCAN": 145.4, "PBEsol": 131.8, "LDA": 127.0, "HSE06": 160.0}, "polarisation_uC_per_cm2": {"r²SCAN+rVV10": 74.0, "r²SCAN": 75.3, "PBEsol": 73.6, "LDA": 73.8}, "steepest_slope_as_a_field_there_and_back_MV_per_cm": {"r²SCAN+rVV10": [15.2, 14.8], "r²SCAN": [15.8, 15.5], "PBEsol": [15.8, 14.8], "LDA": [15.9, 15.6]}, "reversed_state's_energy_meV_per_formula_unit": {"r²SCAN+rVV10": 13.5, "r²SCAN": 14.0, "PBEsol": 12.5, "LDA": 11.0}, "r²SCAN+rVV10": {"anions'_mean_travel_against_the_cations_A": 0.776, "effective_charge_of_an_anion_over_that_travel_e": -2.03, "images": {"charge_switched_uC_per_cm2": [0.0, 6.1, 15.9, 28.5, 43.3, 59.9, 79.3, 93.0, 107.5, 121.0, 132.9, 141.5, 148.1], "energy_meV_per_formula_unit": [0.0, 5.1, 28.3, 67.6, 107.7, 130.9, 133.7, 130.0, 111.3, 79.3, 43.5, 21.6, 13.5], "largest_force_left_eV_per_A": 0.05}}, "top": {"r²SCAN+rVV10": {"a_b_c_A": [5.227, 4.954, 4.994], "volume_per_cation_site_A3": 32.33, "by_element": {"Al": {"coordination": 4.8, "bond_A": 1.881, "bader_charge_e": 2.58}, "Hf": {"coordination": 6.4, "bond_A": 2.125, "bader_charge_e": 2.71}, "Zr": {"coordination": 6.3, "bond_A": 2.131, "bader_charge_e": 2.67}, "Sc": {"coordination": 5.5, "bond_A": 2.108, "bader_charge_e": 2.1}, "O": {"coordination": 3.1, "bond_A": 2.097, "bader_charge_e": -1.37}}, "mean_anion_shifts_from_fluorite_A": {"tetragonal_along_a": 0.379, "polar_along_c": 0.655, "antipolar_along_c": 0.66}}, "gap_eV": {"r²SCAN+rVV10": 3.57, "HSE06": 4.71}}}}, "easiest_uniform_route": {"r²SCAN+rVV10": "by the tetragonal structure", "r²SCAN": "by the tetragonal structure", "PBEsol": "by the tetragonal structure", "LDA": "by the tetragonal structure", "HSE06": "by the tetragonal structure"}, "lowest_free_path_found": {"search": "PET-MAD relaxed 8 paths, towards 2 reversed states. The one that was kept, by its r²SCAN+rVV10 top, began as the route by the tetragonal structure, taken as a moving front. It has 1 high summit in PET-MAD, of which r²SCAN+rVV10 refined 1.", "barrier_meV_per_formula_unit": {"r²SCAN+rVV10": 45.6, "r²SCAN": 44.2, "PBEsol": 42.3, "LDA": 45.7, "HSE06": 41.6}, "note": "Its rows of oxygen are in step at its top, as at a saddle of uniform reversal, though a single atom can lead the motion there. That top is lower than the bands above found.", "PET-MAD": {"deepest_well_on_the_way_under_both_polar_states_meV_per_formula_unit": 10}, "r²SCAN+rVV10": {"barrier_eV_per_cell": 1.46, "rows_of_oxygen_at_the_top": {"under a fifth of the way": 0, "on their way": 1, "over four fifths of the way": 7}}, "top": {"r²SCAN+rVV10": {"a_b_c_A": [5.216, 5.031, 5.057], "volume_per_cation_site_A3": 33.18, "by_element": {"Al": {"coordination": 5.1, "bond_A": 1.93, "bader_charge_e": 2.59}, "Hf": {"coordination": 6.5, "bond_A": 2.124, "bader_charge_e": 2.73}, "Zr": {"coordination": 6.3, "bond_A": 2.123, "bader_charge_e": 2.68}, "Sc": {"coordination": 5.8, "bond_A": 2.14, "bader_charge_e": 2.13}, "O": {"coordination": 3.3, "bond_A": 2.111, "bader_charge_e": -1.37}}, "mean_anion_shifts_from_fluorite_A": {"tetragonal_along_a": 0.325, "polar_along_c": -0.202, "antipolar_along_c": -0.207}}, "gap_eV": {"r²SCAN+rVV10": 3.93, "HSE06": 5.04}}}, "changes": {"from": "Hf0.5Zr0.5O2, stress-free", "the barrier to uniform reversal by the tetragonal structure, in meV per formula unit": {"r²SCAN+rVV10": -11.0, "r²SCAN": -12.1, "PBEsol": -10.4, "LDA": -6.2, "HSE06": -13.3, "methods_agree_on_the_sign": "yes"}, "the barrier to uniform reversal across the cation planes, in meV per formula unit": {"r²SCAN+rVV10": -14.5, "r²SCAN": -16.4, "PBEsol": -20.6, "LDA": -21.3, "HSE06": -21.5, "methods_agree_on_the_sign": "yes"}, "the barrier on the lowest free path found, in meV per formula unit": {"r²SCAN+rVV10": -11.2, "r²SCAN": -17.2, "PBEsol": -14.0, "LDA": -10.2, "methods_agree_on_the_sign": "yes", "note": "The two paths lead to different reversed states, by different routes, which the methods can rank differently. The two paths differ in kind, as only one has its rows in step at its top."}, "the polarisation that reverses by the tetragonal structure, in μC/cm²": {"r²SCAN+rVV10": -10.4, "r²SCAN": -10.8, "PBEsol": -10.0, "LDA": -10.2, "methods_agree_on_the_sign": "yes"}, "the polarisation that reverses across the cation planes, in μC/cm²": {"r²SCAN+rVV10": 6.7, "r²SCAN": 6.8, "PBEsol": 6.6, "LDA": 7.1, "methods_agree_on_the_sign": "yes"}}, "r²SCAN+rVV10_structure_at_the_top_by_the_tetragonal_structure": {"cell_A": [[10.418, 0.0, 0.0], [0.0, 10.09, 0.0], [0.0, 0.0, 10.111]], "fractional_positions": {"Al": "0.9787 0.9903 0.0287; 0.4938 0.4976 0.5205", "Hf": "0.9853 0.0068 0.5313; 0.0094 0.2383 0.7858; 0.9897 0.5019 0.5264; 0.0123 0.7458 0.2749; 0.2351 0.2428 0.5252; 0.2324 0.7467 0.5380; 0.5084 0.2532 0.2798; 0.5075 0.2542 0.7668; 0.4840 0.5096 0.0330; 0.5207 0.7503 0.2745; 0.7577 0.0094 0.7811; 0.7376 0.2433 0.0265; 0.7357 0.2458 0.5255; 0.7338 0.7447 0.0239", "Zr": "0.0104 0.2396 0.2719; 0.9909 0.5131 0.0239; 0.9865 0.7476 0.7705; 0.2573 0.0042 0.2803; 0.2643 0.0148 0.7728; 0.2389 0.2421 0.0309; 0.2651 0.4940 0.7673; 0.2461 0.7417 0.0436; 0.4849 0.0047 0.0220; 0.4916 0.9990 0.5262; 0.7664 0.0055 0.2705; 0.7633 0.5037 0.2754; 0.7531 0.5025 0.7745; 0.7320 0.7394 0.5308", "Sc": "0.2510 0.4877 0.2699; 0.5096 0.7407 0.7715", "O": "0.1525 0.1260 0.1649; 0.1064 0.1045 0.4061; 0.1362 0.1189 0.6545; 0.1033 0.0932 0.9115; 0.0812 0.3597 0.1152; 0.1692 0.3409 0.3660; 0.0824 0.3561 0.6193; 0.1679 0.3522 0.8675; 0.1372 0.6162 0.1590; 0.1206 0.6115 0.4118; 0.1346 0.6192 0.6669; 0.0975 0.6627 0.9150; 0.0847 0.8680 0.1098; 0.1689 0.8454 0.3688; 0.0926 0.8653 0.6355; 0.3974 0.1375 0.1468; 0.3594 0.1359 0.3984; 0.3896 0.1244 0.6502; 0.3592 0.1450 0.8933; 0.3323 0.3941 0.1165; 0.4191 0.4142 0.3771; 0.3391 0.3692 0.6346; 0.4270 0.4024 0.8685; 0.3853 0.6368 0.1732; 0.3836 0.6189 0.6027; 0.3480 0.6294 0.9044; 0.3391 0.8923 0.1363; 0.4104 0.8679 0.3883; 0.3363 0.8860 0.6335; 0.3742 0.8841 0.8891; 0.6450 0.1168 0.1524; 0.6045 0.1133 0.4005; 0.6411 0.1172 0.6515; 0.6033 0.1135 0.8988; 0.5790 0.3553 0.1138; 0.6739 0.3473 0.3577; 0.5779 0.3621 0.6042; 0.6711 0.3461 0.8599; 0.6395 0.6158 0.1549; 0.5919 0.6108 0.4115; 0.6355 0.6169 0.6585; 0.6028 0.6132 0.9073; 0.5827 0.8562 0.1160; 0.6718 0.8530 0.3648; 0.5855 0.8558 0.6184; 0.6573 0.8590 0.8684; 0.9036 0.1249 0.1355; 0.8584 0.1408 0.3947; 0.8889 0.1398 0.6458; 0.8528 0.1499 0.8895; 0.8324 0.3941 0.1180; 0.9250 0.4002 0.3667; 0.8280 0.3974 0.6139; 0.9259 0.4058 0.8636; 0.8892 0.6408 0.1430; 0.8595 0.6414 0.3928; 0.8853 0.6348 0.6407; 0.8483 0.6421 0.8913; 0.8339 0.8929 0.1160; 0.9231 0.8972 0.3733; 0.8374 0.8874 0.6327; 0.9245 0.9063 0.8771"}}, "notes_on_the_results": {"doubts": ["Of two searches for the stress-free polar phase, before any neutral vacancy was added, the less distorted cell was kept, which lay 14% of the way to another phase or variant. The other, at 32%, was 4 meV per formula unit lower in r²SCAN+rVV10.", "The free path reaches the same state as the route by the tetragonal structure over a lower top whose rows are also in step, so that band's barrier may be only an upper bound. The rest of the free path needn't be uniform, though."]}, "run_times": ["tighter r²SCAN+rVV10 relaxations of the phases in our DFT code, 12 runs (94 atoms): 68 to 259 s each on 8 vCPUs (AMD EPYC, Intel Xeon).", "one route's r²SCAN+rVV10 relaxations and elastic bands in our DFT code, with starts and steps from PET-MAD, 3 runs (94 atoms): 1,007 to 1,138 s each on 8 vCPUs (AMD EPYC, Intel Xeon).", "a search for paths with PET-MAD, and its r²SCAN+rVV10 saddles in our DFT code, 2 runs (94 atoms): 1,128 to 3,579 s each on 16 vCPUs (Intel Xeon).", "r²SCAN+rVV10 single points in our DFT code, with a search for lower electronic states and Bader charges (94 atoms): 2,004 s on 8 vCPUs (Intel Xeon).", "the phases, bands and saddle relaxed again in r²SCAN, in our DFT code, with steps from PET-MAD (94 atoms): 1,761 s on 8 vCPUs (Intel Xeon).", "tighter r²SCAN relaxations of the phases in our DFT code (94 atoms): 451 s on 8 vCPUs (Intel Xeon).", "r²SCAN single points in our DFT code, with a search for lower electronic states (94 atoms): 745 s on 8 vCPUs (Intel Xeon).", "the phases, bands and saddle relaxed again in PBEsol, in our DFT code, with steps from PET-MAD (94 atoms): 1,203 s on 8 vCPUs (AMD EPYC).", "tighter PBEsol relaxations of the phases in our DFT code (94 atoms): 486 s on 8 vCPUs (Intel Xeon).", "PBEsol single points in our DFT code, with a search for lower electronic states (94 atoms): 191 s on 8 vCPUs (Intel Xeon).", "the phases, bands and saddle relaxed again in LDA, in our DFT code, with steps from PET-MAD (94 atoms): 1,871 s on 8 vCPUs (Intel Xeon).", "tighter LDA relaxations of the phases in our DFT code (94 atoms): 189 s on 8 vCPUs (Intel Xeon).", "LDA single points in our DFT code, with a search for lower electronic states (94 atoms): 154 s on 8 vCPUs (AMD EPYC).", "HSE06 single points in our DFT code, with a search for lower electronic states (94 atoms): 2,416 s on 16 vCPUs (AMD EPYC).", "r²SCAN+rVV10 single points in our DFT code, with a search for lower electronic states and Berry phases (94 atoms): 2,740 s on 8 vCPUs (Intel Xeon).", "r²SCAN single points in our DFT code, with a search for lower electronic states and Berry phases (94 atoms): 1,773 s on 8 vCPUs (Intel Xeon).", "PBEsol single points in our DFT code, with a search for lower electronic states and Berry phases (94 atoms): 1,373 s on 8 vCPUs (Intel Xeon).", "LDA single points in our DFT code, with a search for lower electronic states and Berry phases (94 atoms): 386 s on 8 vCPUs (AMD EPYC).", "r²SCAN+rVV10 single points in our DFT code, with a search for lower electronic states, 2 runs (94 atoms): 247 to 911 s each on 8 vCPUs (Intel Xeon).", "HSE06 single points in our DFT code, with a search for lower electronic states (94 atoms): 14 s on one H100."]}